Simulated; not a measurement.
{"formula": "Sr3P3N7", "space_group": "P2/c", "property": "lattice thermal conductivity", "of": {"temperature_K": 600}, "method": {"name": "the phonons' Boltzmann equation with three-phonon, four-phonon and isotope scattering, and wave-like tunnelling between branches, on forces from r²SCAN", "program": "The DFT code, phono3py 4.13 and FourPhonon 1.3, with our own scripts for the force constants", "known_error": "In our test of r²SCAN near 300 K on 44 crystals that are bonded in three dimensions, it lay typically 13% above single crystals' measured values and 50% above polycrystals', and one in ten was off by a factor of 2."}, "notes": ["The crystal is taken as perfectly ordered, and any mixing of its elements on one kind of site, as in a solid solution, would usually lower the conductivity, and greatly if their masses differ widely.", "The conductivity is a mean over directions, for the perfect lattice as it is at 0 K, whether or not that survives to this temperature.", "The force constants were fitted to the forces in 70 randomly displaced supercells, with Born charges found by perturbation theory with r²SCAN.", "The strongest bonds set the cubic forces' share, which says little of a loosely held atom.", "The carriers' medians are weighted by the heat that each mode carries, and that of the free path needn't be the product of the other two. These medians follow whichever modes still carry the heat, so more scattering can raise them.", "The carriers' speed along a direction is only its part that way, and the figures that name no direction are of the mean.", "Branches are counted from the lowest at each wavevector.", "The phonons' mesh has 245 wavevectors, and a listed mode's share of the heat is that of all its equivalent wavevectors together. The modes nearest Γ also stand for the longer waves that the mesh misses, so their shares, and those of the lowest frequencies, depend on the mesh.", "Tunnelling between branches is in the conductivity, and is left out of the shares of the heat and of the medians.", "An element's sites are numbered in the order in which the structure lists them.", "Wavevectors q are in the reciprocal axes of the conventional cell.", "The remaining notes are on the crystal's structure and ground state.", "The gap in r²SCAN is typically 20 to 30% too narrow, by our tests."], "structure": {"cell": {"a": 6.897, "b": 7.439, "c": 7.09, "beta": 104.86}, "sites": [["Sr", "2e", 0, 0.0387, 0.25], ["Sr", "4g", 0.2371, 0.3964, 0.9497], ["P", "2f", 0.5, 0.1313, 0.25], ["P", "4g", 0.3257, 0.2068, 0.5754], ["N", "2f", 0.5, 0.7004, 0.25], ["N", "4g", 0.1094, 0.283, 0.5694], ["N", "4g", 0.3267, 0.014, 0.0996], ["N", "4g", 0.3826, 0.2669, 0.3667]], "relaxed_in": "r²SCAN", "starting_structure": "a calculated one from the Open Quantum Materials Database"}, "values": {"conductivity_W_per_m_K": 2.7, "conductivity_by_axis_W_per_m_K": {"a": 2.9, "b": 1.5, "c": 3.9}, "principal_conductivities_W_per_m_K": [1.5, 2.6, 3.9], "isotopically_pure_conductivity_W_per_m_K": 2.7, "conductivity_in_100_nm_grains_W_per_m_K": 2.2, "conductivity_by_axis_within_one_100_nm_grain_W_per_m_K": {"a": 2.2, "b": 1.2, "c": 3.3}, "frequency_below_which_heat_is_carried_in_100_nm_grains_cm-1": {"50%": 72, "90%": 587}, "percent_of_heat_by_the_lowest_three_branches_in_100_nm_grains": 53, "lattice_thermal_diffusivity_mm2_per_s": 1.0, "isochoric_heat_capacity_MJ_per_m3_K": 2.66, "heat_carriers": {"median_free_path_nm": 16, "median_speed_km_per_s": 3.2, "median_lifetime_ps": 4.9, "percent_of_heat_capacity_that_carries_half_the_heat": 0.63}, "heat_carriers_along_the_best_direction": {"median_speed_km_per_s": 2.4, "median_lifetime_ps": 2.2, "percent_of_heat_capacity_that_carries_half_the_heat": 1.2}, "heat_carriers_along_the_worst_direction": {"median_speed_km_per_s": 2.1, "median_lifetime_ps": 7.8, "percent_of_heat_capacity_that_carries_half_the_heat": 0.16}, "frequency_below_which_heat_is_carried_cm-1": {"50%": 62, "90%": 543}, "percent_of_heat_by_frequency_cm-1": {"0 to 100": 65, "100 to 200": 11, "200 to 300": 4, "300 to 400": 3, "400 to 500": 4, "500 to 600": 7, "600 to 700": 1, "700 to 800": 2, "over 800": 4}, "percent_of_heat_by_branch": {"1": 25, "2": 22, "3": 15, "4": 2, "5": 1, "6": 1, "7 to 78": 34}, "modes_that_carry_the_most_heat": [{"branch": 3, "at": "q = (0, 0, 1/7)", "equivalent_wavevectors": 2, "frequency_cm-1": 45, "speed_km_per_s": 6.6, "lifetime_ps": 14, "percent_of_heat": 4.1}, {"branch": 3, "at": "q = (1/7, 0, 0)", "equivalent_wavevectors": 2, "frequency_cm-1": 52, "speed_km_per_s": 7.1, "lifetime_ps": 10, "percent_of_heat": 3.7}, {"branch": 2, "at": "q = (0, 0, 1/7)", "equivalent_wavevectors": 2, "frequency_cm-1": 30, "speed_km_per_s": 4.5, "lifetime_ps": 23, "percent_of_heat": 3.2}, {"branch": 3, "at": "q = (0, 1/5, 0)", "equivalent_wavevectors": 2, "frequency_cm-1": 54, "speed_km_per_s": 5.7, "lifetime_ps": 8.5, "percent_of_heat": 2.7}, {"branch": 2, "at": "q = (0, 1/5, 1/7)", "equivalent_wavevectors": 4, "frequency_cm-1": 47, "speed_km_per_s": 4.0, "lifetime_ps": 11, "percent_of_heat": 2.5}, {"branch": 1, "at": "q = (1/7, 0, 0)", "equivalent_wavevectors": 2, "frequency_cm-1": 23, "speed_km_per_s": 3.6, "lifetime_ps": 26, "percent_of_heat": 2.4}, {"branch": 1, "at": "q = (0, 1/5, 1/7)", "equivalent_wavevectors": 4, "frequency_cm-1": 36, "speed_km_per_s": 3.1, "lifetime_ps": 15, "percent_of_heat": 2.1}, {"branch": 2, "at": "q = (1/7, 0, 0)", "equivalent_wavevectors": 2, "frequency_cm-1": 30, "speed_km_per_s": 4.1, "lifetime_ps": 18, "percent_of_heat": 2.1}], "heat_capacity_weighted_anharmonic_linewidth_percent_of_frequency": 2.8, "cubic_forces_at_classical_thermal_displacements_percent_of_harmonic": 18, "four_phonon_percent_of_heat_carrying_phonons_scattering": 13, "tunnelling_percent_of_conductivity": 17}, "ground_state": {"method": "r²SCAN", "program": "dft", "energy_above_hull_meV_per_atom": 0, "magnetic_order": "none"}, "notes_on_the_results": {"notes": ["The direction of the lowest principal value lies along b.", "The conductivity would be 17% higher without four-phonon scattering, and unchanged in the relaxation-time approximation.", "Our own correction for the longest sound waves, which phono3py's mesh samples poorly, gives 13% of the conductivity.", "The grains' walls are taken to scatter every phonon. The conductivity in grains includes 0.47 W/(m K) of tunnelling, which was calculated again with the walls' scattering added to the modes' widths. The values by axis within one grain include tunnelling.", "Tunnelling isn't calculated again for the mean values without four-phonon scattering and with one isotope of each element, but is held at 0.46 W/(m K).", "By the fitted force constants, the lowest optical mode at Γ is 82 cm⁻¹, moving the atoms mostly along b, with 99% of its kinetic energy on Sr (88% on Sr1 and 11% on Sr2); and the lowest mode of the waves that double the cell, at q = (0, 1/2, 0), is 38 cm⁻¹, with 54% of its kinetic energy on Sr (31% on Sr1 and 23% on Sr2), 23% on N and 22% on P (16% on P2). Under 40 cm⁻¹ the fit can be off by tens of cm⁻¹, and can hide a weak instability. A mode can be low because its atoms are heavy, so these shares needn't show which atom is held most loosely.", "A separate calculation of its harmonic spectrum, by frozen waves, found no imaginary mode at its own wavevectors."]}, "run_times": {"this_property": ["Drawing of randomly displaced supercells: 3 s on 4 vCPUs (Intel Xeon).", "r²SCAN single point, 74 runs: from 7 s (78 atoms, 4 k-points) to 37 s (130 atoms, 2×2×2 k-mesh) on 16 vCPUs (AMD EPYC), summing to 20 min.", "r²SCAN DFPT permittivity and Born charges with their ground state (26 atoms, 30 k-points, further k-points of its own for the field's response): 17 s on 16 vCPUs (AMD EPYC).", "phono3py and FourPhonon, phonon Boltzmann transport with three-phonon scattering and randomly sampled four-phonon processes, after a fit of force constants to given forces (26 atoms, 245 three-phonon q-points): 7.8 min on 16 vCPUs (AMD EPYC).", "Together these used 7.4 vCPU-hours."]}}